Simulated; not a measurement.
{"property": "XPS core-level shifts at a defect", "host": "α-quartz SiO₂", "formula": "SiO2", "space_group": "P3_221", "defect": "an interstitial Au", "symbol": "Au_i(+1)", "charge": 1, "series": ["Core-level shifts of Au in α-quartz SiO₂", "Core-level shifts of the host's atoms around an interstitial guest in α-quartz SiO₂"], "method": "Every value is calculated by DFT, and not measured, in the plane-wave PAW program VASP 6.6.1. The cell has 144 sites, on a lattice from r²SCAN in our DFT code, with one mean-value k-point, a cutoff of 410 eV and the PAW files Au, O and Si_GW. The start is the lowest state of this charge in an earlier search of many sites, shapes and spins, in r²SCAN and HSE06. Its relaxation is in the meta-GGA r²SCAN, as a closed shell. That state's bonds, charges and core levels are used to choose at most three atoms, within 5.5 Å of the defect. On that structure, r²SCAN, the screened hybrid HSE06 and the GGA PBEsol give each one's binding energy as the difference of two total energies (ΔSCF), without and with a whole core hole. Its electron leaves the cell, the valence electrons relax, and the atoms and the other core electrons are held. The hole has no spin, and there is no spin–orbit coupling. Such an energy holds a constant of the PAW file, so only its shift is given, from a reference in the same supercell. Our own code aligns each cell with the perfect one by its far atoms' core levels, and takes out the potential of a charged defect's images, as Kumagai and Oba's point charges (Phys. Rev. B 89, 195205) in the crystal's calculated static permittivity. Bader charges are from critic2, with the smooth valence density summed in the whole density's basins, so they can differ from all-electron ones. The warm-ups start from neutral atoms' density, which in a charged cell draws a harmless warning from VASP's mixer (BRMIX).", "definitions": "A positive shift is to a higher binding energy. It's that between two peaks of one sample, with one Fermi level, in the limit of few defects. A defect that moves the Fermi level also moves all the peaks together, which isn't counted. A charged defect's own potential is counted, with no screening by free carriers or by a nearby defect of the other sign. The initial-state part is from the Kohn–Sham core level in the ground state, and the screening part is the rest, which is negative where the electrons screen the hole better than at the reference. The final state is the one that an SCF with a closed shell reached, and there are no satellites, widths or intensities. Few atoms lie beside a dilute defect, so a shift doesn't show that its peak could be seen. A small v is a vacancy.", "lab_check": "This method missed its lab check, whose mark was a mean miss of 25%. On 36 shifts of a host's atom with one or two known bonds changed, r²SCAN's mean miss was 0.63 eV, or 56% of the measured shifts' mean size (59% in HSE06 and 52% in PBEsol). Of the 34 that were measured at 0.3 eV or more, it gave 33 the right sign and 1 almost no shift, but it gave the smaller shift of Si–H in silicon the wrong sign. All are lines of O, C, Si, Ge or As, so no metal's line was checked, and none was measured at a lone defect in a bulk crystal. They are of the same bond at a surface, at an interface or in a film, where its strain, screening and charge differ. Our shift was too large in 13 of the 14 where our defect was charged (mostly O–H), and too small in 15 of the 22 where it was neutral. On 6 shifts between two forms of a guest, mostly in heavily doped or implanted samples, r²SCAN's mean miss was 2.55 eV (89%), with every sign right. Most of that miss is from two shifts in SiO₂ between forms of opposite charge, which it made about 2.5 times too large.", "known_error": "In our tests in r²SCAN, a cell about twice as large moved 35 shifts at 16 charged defects by a mean 0.02 eV (1.5% of their mean size) and at most 0.08, and 12 shifts at 6 neutral ones by a mean 0.04 eV (6%) and at most 0.15, at a deep defect in silicon. A cutoff of 600 eV with harder PAW files for the light elements moved 20 shifts by a mean 0.01 eV (0.7%). Like atoms' core levels in the perfect cells differ by up to 0.04 eV, and mostly by under 0.01, so a shift of under 0.1 eV means little. Searching 47 defects again, with three times the random moves, found a state that was over 0.1 eV lower at 5 of their 154 stable charges (3%), all in oxides.", "notes": ["Au's PAW file holds its 5s and 5p shells frozen. It wasn't tested, but in our tests on gas molecules such files made W's and Pt's 4f shifts 31 and 4% larger than all-electron ΔSCF's in PySCF.", "In our tests on a few gas molecules, the frozen core of this PAW file for Si made Si 2p shifts about 10% larger than all-electron ΔSCF's in PySCF with bonds to F or Cl, and about 20% with bonds to O."], "lines": [{"line": "Au 4f", "atom": "Au1", "which": "the defect's own Au", "neighbours_in_r²SCAN": "2 O at 2.07 Å", "Bader_charge_in_r²SCAN_e": 0.51, "against": "the line of Au_Si(-3) in the same crystal", "shift_eV": {"r²SCAN": 5.35, "HSE06": 5.44, "PBEsol": 5.24}, "agreement_between_methods": "The three methods agree on the sign. They span 0.20 eV, or 4% of their mean size.", "parts_in_r²SCAN_eV": {"initial_state": 4.95, "screening": 0.4}, "alignment_and_images_included_in_r²SCAN_eV": 2.99, "reference_sites_in_r²SCAN": [{"neighbours": "4 O at 2.04 to 2.63 Å and 1 Si at 2.55 Å", "Bader_charge_e": 0.41}]}, {"line": "O 1s", "atom": "O3", "which": "the O whose bonds the defect changes most, or one of several such, which is on or near a site of its own, 2.1 Å from the nearest part of the defect", "neighbours_in_r²SCAN": "2 Si at 1.68 to 1.69 Å and 1 Au at 2.07 Å", "Bader_charge_in_r²SCAN_e": -1.5, "against": "the line of O in the perfect crystal", "shift_eV": {"r²SCAN": 1.85, "HSE06": 1.87, "PBEsol": 1.87}, "agreement_between_methods": "The three methods agree on the sign. They span 0.02 eV, or 1% of their mean size.", "parts_in_r²SCAN_eV": {"initial_state": 2.47, "screening": -0.62}, "alignment_and_images_included_in_r²SCAN_eV": 0.85, "reference_sites_in_r²SCAN": [{"neighbours": "2 Si at 1.61 to 1.62 Å", "Bader_charge_e": -1.62}]}, {"line": "Si 2p", "atom": "Si9", "which": "of the Si at and around the defect, the one with the largest initial-state shift, which is on or near a site of its own, 2.9 Å from the nearest part of the defect", "neighbours_in_r²SCAN": "4 O at 1.59 to 1.69 Å", "Bader_charge_in_r²SCAN_e": 3.23, "against": "the line of Si in the perfect crystal", "shift_eV": {"r²SCAN": 1.28, "HSE06": 1.3, "PBEsol": 1.25}, "agreement_between_methods": "The three methods agree on the sign. They span 0.05 eV, or 4% of their mean size.", "parts_in_r²SCAN_eV": {"initial_state": 1.39, "screening": -0.11}, "alignment_and_images_included_in_r²SCAN_eV": 0.83, "reference_sites_in_r²SCAN": [{"neighbours": "4 O at 1.61 to 1.62 Å", "Bader_charge_e": 3.23}]}], "structure_in_r²SCAN": {"shape": "One Au lies between the sites, with 2 O at 2.07 Å.", "largest_force_eV_per_Å": 0.03, "triplet_above_the_closed_shell_at_this_structure_and_k_point_eV": 3.87, "nearest_and_most_shifted_atoms": {"columns": "atom, x, y and z (Å from the defect's middle), Bader charge (e), and initial-state shift (eV; Au 4f, O 1s and Si 2p) from its own site in the perfect crystal, or for one of the defect's own atoms from its reference", "rows": ["Au1 0.000 0.000 0.000 +0.51 +4.95", "O2 1.845 0.920 -0.181 -1.50 +2.47", "O3 -1.722 -1.133 0.194 -1.50 +2.47", "O4 0.327 -2.254 1.518 -1.62 +1.10", "O5 1.798 -1.416 -1.502 -1.62 +1.11", "O6 -1.768 0.307 -2.076 -1.61 +1.18", "O7 0.615 1.673 2.087 -1.61 +1.17", "Si8 1.670 2.157 0.954 +3.23 +1.39", "Si9 -2.710 -0.365 -0.939 +3.23 +1.39", "Si10 -1.125 -2.551 0.879 +3.23 +1.28", "Si11 2.779 -0.305 -0.863 +3.23 +1.28", "O12 -0.926 2.743 -1.450 -1.61 +0.85", "O13 -1.915 2.166 1.463 -1.61 +0.85", "Si14 -1.069 1.667 -2.652 +3.23 +0.91", "Si15 -0.911 1.754 2.666 +3.23 +0.91", "O16 0.407 1.342 -3.222 -1.61 +0.78"]}, "references": {"Au_Si(-3)": "One Au lies 0.73 Å from a 4-fold site of Si, with 4 O at 2.04 to 2.63 Å and 1 Si at 2.55 Å."}, "primitive_cell_Å": ["4.9192 0.0000 0.0000", "-2.4596 4.2602 0.0000", "0.0000 0.0000 5.4160"], "supercell_matrix": [[-2, 1, 0], [-2, -3, 0], [2, 1, 2]], "nearest_image_Å": 13}, "run_times": ["r²SCAN relaxation in VASP, with core levels and a triplet's single point, 2 runs (144 to 145 atoms): 814 to 1,048 s each on 16 vCPUs (AMD EPYC).", "r²SCAN relaxation of the perfect cell in VASP, with core levels and Bader charges (144 atoms): 271 s on 16 vCPUs (Intel Xeon).", "r²SCAN single point in VASP, and its Bader charges in critic2, 3 runs (144 to 145 atoms): 191 to 206 s each on 16 vCPUs (AMD EPYC, Intel Xeon).", "r²SCAN single points without a core hole and with each, in VASP, from a semilocal warm-up, 4 runs (144 to 145 atoms): 248 to 910 s each on 16 vCPUs (AMD EPYC, Intel Xeon).", "HSE06 single point without a core hole, in VASP, from a semilocal warm-up, 3 runs (144 to 145 atoms): 608 to 826 s each on 16 vCPUs (AMD EPYC).", "HSE06 single point with a core hole, in VASP, from a semilocal warm-up, 6 runs (144 to 145 atoms): 730 to 1,044 s each on 16 vCPUs (AMD EPYC, Intel Xeon).", "PBEsol single points without a core hole and with each, in VASP, from a semilocal warm-up, 4 runs (144 to 145 atoms): 152 to 548 s each on 16 vCPUs (AMD EPYC).", "PBEsol single point without a core hole, in VASP, from a semilocal warm-up (144 atoms): 74 s on 16 vCPUs (Intel Xeon)."]}